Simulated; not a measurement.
{"formula": "Li3Rh2Al4", "space_group": "P-3m1", "property": "orbital make-up of the electronic states", "method": {"name": "r²SCAN, with Löwdin's projections of the states", "program": "our DFT code", "known_error": "In our tests on 61 crystals, our DFT code and VASP agreed within 0.05 eV on a centre and 1 point on a share nine times in ten, but another choice of orbitals often changes a share by 10 to 60% of itself, and typically moves a centre by 0.1 eV, or by 0.3 for an early metal's d and 0.7 for a metal's p."}, "notes": ["Our DFT code projects the states on free atoms' orbitals, made orthogonal by Löwdin's method, and our own script averages over energy, so counts and shares are approximate.", "A shell's centre is the mean energy of the middle 80% of its filled states, over all its element's atoms, and its marks are the means around their 10% and 90% points. Its count includes its share of the bonds, so a formally empty shell has one too.", "Energies are from the Fermi level, and states are counted down to −12 eV, or −17 for Al 3p. A shell may have gaps between its marks, so its centre is a mean and needn't be a level. Weight in a distant band can pull a mark far out, and the centre too.", "Densities of states are of both spins, and are converged to about 5%, except beside narrow peaks and in dips. Those at the Fermi level are averaged over about 0.1 eV, so beside a steep edge they take in its tail.", "The rest of the states lies in shells that aren't named, such as most elements' outer s, or in no orbital, as between the atoms. Most metals' empty p shells aren't projected on, so their neighbours' counts and shares take in part of that weight."], "values": {"filled_shells": {"Rh 4d": {"electrons_per_atom": 8.6, "centre_eV": -2.81, "lower_mark_eV": -4.5, "upper_mark_eV": -1.4}, "Al 3p": {"electrons_per_atom": 2.3, "centre_eV": -3.23, "lower_mark_eV": -6.6, "upper_mark_eV": -0.5}}, "states_at_the_fermi_level_per_eV_per_atom": 0.37, "mean_states_per_eV_per_atom_in_ranges_from_the_fermi_level": {"−1.5 to 0 eV": 0.35, "−0.3 to 0 eV": 0.38, "0 to 0.3 eV": 0.35, "0 to 1.5 eV": 0.26}, "shares_at_the_fermi_level_percent": {"Al 3p": 56, "Rh 4d": 28, "the rest": 16}, "states_at_the_fermi_level_per_eV_per_atom_of_its_element": {"Rh 4d": 0.47, "Al 3p": 0.46}}, "structure": {"cell": {"a": 4.231, "c": 7.977}, "sites": [["Li", "1a", 0, 0, 0], ["Li", "2d", "1/3", "2/3", 0.4531], ["Rh", "2d", "1/3", "2/3", 0.7907], ["Al", "2c", 0, 0, 0.3188], ["Al", "2d", "1/3", "2/3", 0.1134]], "relaxed_in": "r²SCAN", "starting_structure": "a calculated one from the Alexandria database"}, "ground_state": {"method": "r²SCAN", "program": "our DFT code", "energy_above_hull_meV_per_atom": 16, "magnetic_order": "none"}, "notes_on_the_results": {"notes": ["Within 1.5 eV of the Fermi level the density of states, per eV and atom and averaged over about 0.1 eV, is highest (0.39) at −0.05 eV. Within 1.5 eV of the Fermi level it is lowest (0.17) at the upper end of that range."]}, "run_times": {"this_property": ["Our DFT code, r²SCAN single point with density of states (9 atoms, 500 k-points, 2,916-point k-mesh for the density of states): 14 s on 16 vCPUs (Intel Xeon)."]}}